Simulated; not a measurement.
{"formula": "LuNi2B2C", "space_group": "I4/mmm", "property": "the thermal expansion, the Grüneisen parameter, and the volume and bulk modulus when warm", "method": {"name": "quasi-harmonic phonons, starting from the crystal as relaxed in r²SCAN", "program": "The DFT code; the learned potential PET-MAD; the learned potential PET-OMat", "settings": {"functional": "PBEsol", "axes": false}, "run_in": "PBEsol", "by_quantity": ["bulk modulus: PBEsol, Reuss's bound at 300 K, on the crystal relaxed again in that", "Grüneisen parameter: PBEsol, quasi-harmonic to first order, at 300 K, on the crystal relaxed again in that", "heat capacity: PBEsol, quasi-harmonic to first order, at constant pressure, with the electrons' part, if any, at 300 K, on the crystal relaxed again in that", "linear thermal expansion: PBEsol, quasi-harmonic to first order, at 300 K, on the crystal relaxed again in that; a mean over directions", "mean linear thermal expansion: PBEsol, quasi-harmonic to first order, on the crystal relaxed again in that; a mean over directions"], "in_general": "Phonons at a few wavevectors are calculated with the crystal pulled and pushed, after relaxing it in the chosen functional. Grüneisen's relation gives the expansion, at the volume of 0 K. Further anharmonicity and magnetic disorder are left out. For 50 simple crystals at 300 K, PBEsol and r²SCAN were typically 5–10% off measurement, and one time in ten a quarter off (Adachi, 2009; Corruccini and Gniewek, 1961; others). The DFT code gives the forces and stresses. Our own scripts take the compliance and the phonons by finite differences, and sum over the modes. Learned potentials, on structures that they relaxed, usually guide the choice of wavevectors and swelling.", "caveats": ["Learned potentials only chose its wavevectors and screened its stability.", "This first-order formula was chosen here over the full quasi-harmonic one because it matched measured expansions better, and this crystal may have been among those compared."]}, "notes": ["In DFT the crystal is stable at the wavevectors that were calculated, near the volume that zero-point motion gives it, and hasn't been tested elsewhere. The electrons are smeared by 0.25 eV, which can hide an instability that comes from states near the Fermi level. The crystal is stable throughout the zone in the learned potentials PET-MAD and PET-OMat, on structures that the potentials relaxed and DFT didn't. Left out are defects, melting and other changes of phase, and any anharmonicity beyond the modes' shift with strain."], "values": {"mean_linear_thermal_expansion_at_300_K_by_PBEsol_in_10⁻⁶/K": 7.4, "mean_linear_thermal_expansion_from_300_to_1000_K_by_PBEsol_in_10⁻⁶/K": 8.8, "mean_Grüneisen_parameter_at_300_K_by_PBEsol": 1.45, "thermal_pressure_coefficient_at_300_K_by_PBEsol_in_MPa/K": 4.46, "Reuss_bulk_modulus_at_300_K_by_PBEsol_in_GPa": "199.1 (and 207.1 at 0 K without vibrations)", "heat_capacity_at_constant_pressure_at_300_K_by_PBEsol_in_J/(K·mol_of_atoms)": 19.3, "volume_at_300_K_with_vibrations_by_PBEsol_in_Å³_per_atom": "10.37 (and 10.25 without them)", "mean_linear_thermal_expansion_at_300_K_in_the_full_quasi-harmonic_approximation_by_PBEsol_in_10⁻⁶/K": 7.6, "share_of_the_positive_part_of_the_expansion_at_300_K_that_modes_with_a_negative_Grüneisen_parameter_cancel_by_PBEsol_in_%": 0}, "structure": {"cell": {"a": 3.439, "c": 10.551}, "sites": [["Lu", "2a", 0, 0, 0], ["Ni", "4d", 0, 0.5, 0.25], ["B", "4e", 0, 0, 0.359], ["C", "2b", 0, 0, 0.5]], "relaxed_in": "r²SCAN", "starting_structure": "a calculated one from the Materials Project"}, "notes_on_the_results": {"notes": ["Thermal expansion, quasi-harmonic to first order, in the DFT code with PBEsol, after relaxing the crystal again in that method, to 10.25 Å³ per atom. The calculation is without spin, as the crystal had no moments in r²SCAN. The phonons are frozen waves at 3 special wavevectors, in supercells of up to 24 atoms, with the crystal pulled and pushed by up to 0.8%. As a check, a set that samples the zone more coarsely (3 special wavevectors, in supercells of up to 12 atoms) gives a mean coefficient of 7.2 × 10⁻⁶/K and a mean Grüneisen parameter of 1.41. Both sets were chosen by the learned potentials PET-MAD and PET-OMat, which give 9.6 and 9.0 × 10⁻⁶/K for the mean coefficient, on structures that the potentials relaxed and DFT didn't.", "At 300 K the mean linear coefficient is 7.4 × 10⁻⁶/K. The mean coefficient is 3.3 at 100 K, 6.0 at 200 K, 8.1 at 400 K, 8.6 at 500 K, 9.1 at 700 K, 9.4 at 1000 K and 9.6 at 1300 K, and averages 8.8 from 300 to 1000 K. The modes and the stiffness are kept as at 0 K, so a real crystal's coefficient usually rises further when hot.", "At 300 K the coefficient is the mean Grüneisen parameter, 1.45, times the heat capacity, 3.07 J/(K cm³), over three times the bulk modulus, 201.9 GPa by Reuss's bound, all at the volume that zero-point motion gives at 0 K. The first two multiply to the thermal pressure coefficient, by which the pressure rises at fixed volume: 4.46 MPa/K. The full quasi-harmonic approximation, which lets the crystal soften as it swells and here, as a simplification, takes each frequency as a straight line in the strain, gives 7.6 × 10⁻⁶/K, which is no surer.", "The lowest third of the modes, at 132 cm⁻¹ on average and with 49% of their kinetic energy on Lu, have a Grüneisen parameter of 1.44, and add 3.1 × 10⁻⁶/K to the mean coefficient. For the middle third (344 cm⁻¹, 53% on Ni) those are 1.58 and 2.8, and for the highest (677 cm⁻¹, 63% on B) 1.31 and 1.4. In the coarser set of wavevectors the parameters differ from these by up to 0.12, and the frequencies by up to 1%. The electrons add 0.1 × 10⁻⁶/K to the mean coefficient. No mode at these wavevectors has a negative Grüneisen parameter.", "Zero-point motion changes the static crystal's volume by +0.74%, and warming to 300 K by a further +0.39%, which makes 10.37 Å³ per atom. That takes the bulk modulus from the static crystal's 207.1 GPa to 199.1. The heat capacity at 300 K is 19.1 J/(K·mol of atoms) at constant volume, and 19.3 at constant pressure. Of each, 0.3 is the electrons'.", "The calculated modes' frequencies follow, in cm⁻¹ at the volume of 0 K, with each one's Grüneisen parameter under an even pressure in brackets. At q = (1/4, 0, 1/4), which stands for 25.0% of the zone: 62 (1.04), 86 (2.01), 111 (1.71), 125 (1.63), 144 (1.25), 168 (1.37), 201 (1.48), 284 (1.28), 289 (1.35), 428 (1.43), 432 (1.65), 458 (1.58), 460 (1.92), 472 (1.53), 482 (1.50), 489 (0.96), 850 (1.16), 1300 (1.04). At q = (1/4, 0, 3/4), which stands for 25.0% of the zone: 73 (2.29), 93 (1.98), 112 (1.25), 127 (0.68), 142 (0.99), 195 (1.43), 207 (1.29), 277 (1.39), 295 (1.52), 372 (1.55), 432 (1.73), 453 (1.93), 464 (1.84), 468 (1.66), 494 (1.19), 499 (0.87), 856 (1.11), 1301 (1.05). At q = (1/2, 1/4, 1/4), which stands for 50.0% of the zone: 75 (2.44), 121 (1.62), 141 (1.46), 154 (0.44), 177 (0.74), 194 (1.76), 197 (1.59), 247 (1.06), 299 (1.75), 418 (1.71), 448 (2.01), 451 (1.96), 464 (1.38), 474 (1.65), 479 (1.17), 499 (0.71), 846 (1.16), 1297 (1.04). Here q is in the reciprocal axes of the conventional cell."]}, "run_times": {"this_calculation": ["PBEsol single point, 38 runs: from 2 s (6 atoms, 147 k-points) to 34 s (12 atoms, 240 k-points) on 4 vCPUs (AMD EPYC), summing to 15 min.", "PBEsol single point, 42 runs (24 atoms): from 15 s to 49 s (both of those: 120 k-points) on 16 vCPUs, summing to 16 min.", "PBEsol relaxation (6 atoms, 576 k-points, 6 steps): 18 s on 4 vCPUs (AMD EPYC).", "The learned potential PET-MAD, relaxation, and quasi-harmonic phonons in supercells (6-atom unit cell): 48 s on 4 vCPUs (Intel Xeon).", "The learned potential PET-OMat, relaxation, and quasi-harmonic phonons in supercells (6-atom unit cell): 34 s on 4 vCPUs (Intel Xeon).", "Together these used 5.2 vCPU-hours."]}}